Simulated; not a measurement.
{"formula": "Zr2ON2", "space_group": "P1", "property": "Bader charges", "method": {"name": "r²SCAN, with Bader's analysis of the density", "program": "our DFT code", "known_error": "In our tests on over 100 crystals, our DFT code's and VASP's mean charges of an element differed by 0.01 e in the median, and by about 0.3 e at most, in perchlorates, where our DFT code's match a calculation with all the electrons."}, "notes": ["Sites are numbered by element in the order of the structure's list, and are given only where an element's atoms differ by 0.05 e or more.", "A Bader charge is not an oxidation state: in a salt it's usually smaller, and in an alloy it also counts how the atoms share the space.", "Our own script averages the atoms' charges, and gives any maximum of the density on a bond between two like atoms of a non-metal or metalloid to those atoms.", "The remaining notes are on the crystal's structure and ground state.", "The gap in r²SCAN is typically 20 to 30% too narrow, by our tests."], "values": {"mean_charges_e": {"Zr": 2.46, "O": -1.41, "N": -1.76}, "charges_of_unlike_sites_e": {"Zr1": 2.44, "Zr2": 2.43, "Zr3": 2.49, "Zr4": 2.47, "Zr5": 2.47, "Zr6": 2.45, "Zr7": 2.46, "Zr8": 2.44, "Zr9": 2.48, "Zr10": 2.45, "Zr11": 2.46, "Zr12": 2.43, "Zr13": 2.46, "Zr14": 2.46, "Zr15": 2.51, "Zr16": 2.46}, "mean_basin_volumes_Å3": {"Zr": 10.9, "O": 13.4, "N": 15.0}}, "structure": {"cell": {"a": 8.782, "b": 8.783, "c": 8.784, "alpha": 109.57, "beta": 109.39, "gamma": 109.36}, "sites": [["Zr", "1a", 0, 0, 0], ["Zr", "1a", 0.0104, 0.5157, 0.4976], ["Zr", "1a", 0.0367, 0.2867, 0.815], ["Zr", "1a", 0.2221, 0.2602, 0.5342], ["Zr", "1a", 0.2483, 0.0414, 0.7739], ["Zr", "1a", 0.2697, 0.5547, 0.3024], ["Zr", "1a", 0.2926, 0.8314, 0.0344], ["Zr", "1a", 0.4681, 0.79, 0.7509], ["Zr", "1a", 0.4993, 0.5716, 0.0643], ["Zr", "1a", 0.5107, 0.0771, 0.5663], ["Zr", "1a", 0.5518, 0.301, 0.3208], ["Zr", "1a", 0.7228, 0.7599, 0.5411], ["Zr", "1a", 0.7461, 0.0403, 0.2719], ["Zr", "1a", 0.7674, 0.5502, 0.784], ["Zr", "1a", 0.8, 0.3372, 0.0408], ["Zr", "1a", 0.9835, 0.8044, 0.2564], ["O", "1a", 0.0207, 0.2747, 0.056], ["O", "1a", 0.2421, 0.5763, 0.0449], ["O", "1a", 0.2894, 0.0885, 0.0564], ["O", "1a", 0.4849, 0.3207, 0.5489], ["O", "1a", 0.5301, 0.0827, 0.8349], ["O", "1a", 0.711, 0.5328, 0.0157], ["O", "1a", 0.7726, 0.8161, 0.3299], ["O", "1a", 0.9841, 0.282, 0.558], ["N", "1a", 0.0279, 0.5864, 0.2923], ["N", "1a", 0.0299, 0.7701, 0.0243], ["N", "1a", 0.2133, 0.7766, 0.7533], ["N", "1a", 0.2277, 0.0012, 0.5138], ["N", "1a", 0.2695, 0.5103, 0.5239], ["N", "1a", 0.3021, 0.3198, 0.818], ["N", "1a", 0.4815, 0.4972, 0.2683], ["N", "1a", 0.4958, 0.818, 0.5155], ["N", "1a", 0.5175, 0.0374, 0.3185], ["N", "1a", 0.5288, 0.8017, 0.0162], ["N", "1a", 0.7254, 0.783, 0.7995], ["N", "1a", 0.7443, 0.2676, 0.2343], ["N", "1a", 0.79, 0.3046, 0.7751], ["N", "1a", 0.7991, 0.5514, 0.5578], ["N", "1a", 0.9849, 0.0138, 0.7388], ["N", "1a", 0.9956, 0.0602, 0.2522]], "relaxed_in": "r²SCAN", "starting_structure": "a calculated one from the Materials Project"}, "ground_state": {"method": "r²SCAN", "program": "our DFT code", "energy_above_hull_meV_per_atom": 0, "magnetic_order": "none"}, "run_times": {"this_property": ["Our DFT code, r²SCAN single point with Bader charges (40 atoms, 96 k-points): 71 s on 16 vCPUs (AMD EPYC)."]}}